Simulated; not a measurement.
{"material": "amorphous Ca₅₀Si₅₀ oxynitride with 36% N", "family": "silicate glasses and oxynitrides", "design": {"base": "Si", "second": "Ca", "second_percent": 50, "third": null, "third_percent": 0, "fourth": null, "fourth_percent": 0, "nitrogen": 36}, "nominal_atomic_percent": {"Ca": 22.01, "N": 20.15, "O": 35.82, "Si": 22.01}, "method": "One cell of this glass, which learned potentials quenched from the melt and DFT then relaxed. One cell's values scatter about the glass's. Springs kept the hot anions from pairing. So fast a quench leaves more disorder than a real glass has, and the composition may really crystallise or unmix. VASP then calculated the cells in r²SCAN+rVV10 at one k-point, without spin. A cell counts as relaxed if no force is over 0.15 eV/Å. A learned potential proposes how the ions follow a strain or a field, and directions in which it slides are pinned. That can leave one cell's modulus a fifth too high. The moduli are Voigt's averages, an upper bound. Neighbours are counted within 1.32 times the cation's usual distance to its three nearest anions, and their means are over the cations. The mean bond length averages each kind of bond's median. The formation energy is from the elements' crystals and molecules, whose runs had their own cutoff and k-meshes, with no correction. The electrons' responses are plain r²SCAN's. The spectrum is of independent electrons on a finer mesh, with the empty bands raised by HSE06's shift. Tauc's line is fitted where α is 30,000 to 200,000 per cm, and no gap is given where it ends well below the cells' lowest transitions. The index is at 633 nm, from ε∞ in a finite field, with that spectrum's dispersion.", "check_against_measurements": {"summary": "Against measurements on dense films and bulk glasses of oxides and oxynitrides, this method's mean error, and its root-mean-square error in a change, were: density 1% low and 5% (45 cases); Young's modulus 18% low and 21% (29 cases); index 1% high and 3% (34 cases); dielectric constant κ 3% low and 37% (76 cases); Tauc gap 13% low and 23% (31 cases, and 1 with no value). Over amorphous materials of all sorts, they were 1% high and 2% for 50 bond lengths, and 1% high and 13% for 53 coordination numbers. No formation energy or thermal conductivity was compared.", "properties": {"density": {"bar": "met", "least_change_taken_as_resolved": "12%"}, "Young's modulus": {"bar": "missed, with an error in a change of 21% (23% among films), against a bar of 11% and 64% for predicting no change", "least_change_taken_as_resolved": "26%"}, "refractive index": {"bar": "missed, with an error in a change of 4.1% among films, against a bar of 3.5% and 19% for predicting no change", "least_change_taken_as_resolved": "7%"}, "dielectric constant κ": {"bar": "missed, with an error in a change of 37% (45% among films), against a bar of 15% and 90% for predicting no change", "least_change_taken_as_resolved": "57%"}, "Tauc gap": {"bar": "missed, with an error in a change of 23%, against a bar of 9% and 39% for predicting no change", "least_change_taken_as_resolved": "26%"}, "mean bond length": {"bar": "missed, with an error in a change of 2.7% among films, against a bar of 2% and 22% for predicting no change", "least_change_taken_as_resolved": "4%"}, "mean coordination number": {"bar": "missed, with an error in a change of 13% (15% among films), against a bar of 10% and 69% for predicting no change", "least_change_taken_as_resolved": "17%"}}}, "atoms_in_the_cell": {"Ca": 22, "N": 20, "O": 36, "Si": 22}, "density_g_per_cm3": 2.924, "youngs_modulus_gpa": 90.815, "mean_coordination": 4.977, "mean_bond_length_angstrom": 2.115, "formation_energy_ev_per_atom": -2.482, "static_dielectric_constant": 9.824, "refractive_index": 1.822, "tauc_gap_ev": 4.677, "bulk_modulus_gpa": 75.077, "shear_modulus_gpa": 34.972, "electronic_dielectric_constant": 3.23, "hse06_gap_between_levels_at_gamma_ev": 4.11, "failures": [], "structure_from_the_learned_potential": {"cubic_cell_side_angstrom": 11.044, "positions_angstrom": {"Ca": [[5.006, 7.575, 6.116], [2.745, 5.331, 4.165], [2.973, 10.3, 1.179], [1.074, 3.352, 6.977], [0.12, 10.666, 4.986], [5.949, 2.641, 4.609], [8.378, 1.74, 2.143], [10.825, 9.002, 0.768], [8.305, 5.392, 6.838], [7.253, 8.96, 0.925], [2.211, 9.421, 8.073], [4.815, 4.471, 1.558], [0.113, 6.961, 8.515], [5.356, 0.845, 0.564], [10.75, 6.518, 4.461], [1.671, 4.676, 10.303], [4.862, 4.943, 8.281], [9.955, 5.318, 1.609], [4.804, 7.718, 2.942], [8.915, 2.01, 6.315], [3.955, 7.832, 10.189], [6.465, 10.706, 6.598]], "N": [[1.827, 5.194, 8.152], [3.491, 1.319, 5.01], [10.281, 9.389, 7.438], [8.82, 6.813, 8.69], [3.732, 10.305, 9.96], [9.601, 10.59, 10.164], [6.482, 7.804, 9.995], [5.024, 9.916, 5.001], [0.783, 4.425, 4.967], [8.826, 7.527, 5.632], [9.764, 3.413, 3.137], [7.029, 0.489, 3.822], [8.805, 2.563, 10.449], [7.472, 8.919, 3.5], [7.642, 5.238, 10.789], [1.385, 1.013, 0.383], [8.627, 5.96, 3.485], [5.194, 9.964, 2.033], [2.261, 9.913, 5.803], [10.297, 4.986, 10.19]], "O": [[0.55, 8.868, 9.664], [6.202, 2.944, 0.392], [7.474, 8.902, 7.552], [9.628, 10.789, 3.137], [1.487, 2.389, 3.056], [3.378, 6.221, 2.096], [5.237, 1.455, 9.151], [0.771, 6.214, 2.319], [2.713, 1.665, 8.953], [1.481, 7.291, 6.418], [3.998, 3.499, 3.563], [0.435, 2.693, 9.488], [3.169, 7.603, 4.522], [4.143, 11.006, 7.308], [0.708, 0.197, 8.715], [10.882, 1.903, 5.231], [9.643, 3.493, 7.877], [7.078, 3.615, 2.902], [3.48, 7.478, 8.017], [6.456, 1.964, 6.765], [4.93, 5.576, 10.416], [6.761, 3.517, 8.897], [7.735, 0.933, 8.676], [2.011, 6.718, 10.942], [8.652, 10.325, 5.622], [1.915, 8.528, 1.663], [6.402, 6.452, 7.611], [0.574, 8.557, 4.306], [9.361, 7.27, 0.361], [6.103, 6.827, 1.375], [2.671, 3.495, 0.834], [6.244, 6.786, 4.525], [8.009, 3.794, 5.283], [7.481, 0.373, 0.368], [3.41, 1.368, 2.145], [3.763, 5.574, 6.29]], "Si": [[8.933, 8.893, 6.602], [6.294, 6.361, 10.899], [1.929, 8.402, 5.144], [0.064, 3.171, 4.158], [3.148, 2.125, 3.65], [1.299, 1.309, 9.774], [8.489, 0.765, 10.202], [9.033, 6.159, 10.229], [3.672, 10.803, 5.617], [8.303, 10.363, 3.937], [2.608, 6.285, 7.215], [2.082, 2.136, 1.389], [7.344, 3.583, 10.528], [8.336, 4.287, 3.718], [6.531, 2.002, 8.353], [5.905, 10.211, 3.53], [10.612, 10.006, 8.971], [7.773, 7.273, 4.244], [7.273, 7.525, 8.534], [2.005, 6.903, 1.514], [10.0, 3.471, 9.479], [3.918, 0.491, 8.887]]}}, "structure_relaxed_by_dft": {"cubic_cell_side_angstrom": 11.018, "positions_angstrom": {"Ca": [[4.989, 7.566, 6.107], [2.73, 5.322, 4.149], [2.966, 10.29, 1.198], [1.073, 3.316, 6.981], [0.092, 10.629, 5.009], [5.935, 2.645, 4.587], [8.408, 1.717, 2.131], [10.817, 8.972, 0.768], [8.265, 5.372, 6.834], [7.241, 8.944, 0.925], [2.2, 9.411, 8.03], [4.817, 4.458, 1.562], [0.1, 6.951, 8.465], [5.339, 0.837, 0.545], [10.726, 6.489, 4.489], [1.675, 4.669, 10.273], [4.834, 4.937, 8.265], [9.958, 5.308, 1.619], [4.813, 7.706, 2.949], [8.894, 2.022, 6.306], [3.907, 7.825, 10.185], [6.462, 10.68, 6.562]], "N": [[1.806, 5.174, 8.121], [3.524, 1.33, 5.012], [10.28, 9.35, 7.409], [8.793, 6.806, 8.675], [3.695, 10.283, 9.944], [9.586, 10.566, 10.141], [6.458, 7.798, 9.978], [5.016, 9.88, 4.98], [0.793, 4.408, 4.975], [8.799, 7.491, 5.629], [9.758, 3.398, 3.135], [7.025, 0.484, 3.811], [8.779, 2.561, 10.421], [7.462, 8.883, 3.486], [7.612, 5.231, 10.763], [1.353, 1.012, 0.395], [8.614, 5.938, 3.474], [5.182, 9.945, 2.013], [2.25, 9.898, 5.762], [10.28, 4.981, 10.18]], "O": [[0.558, 8.842, 9.64], [6.16, 2.937, 0.372], [7.459, 8.893, 7.535], [9.62, 10.766, 3.12], [1.477, 2.383, 3.07], [3.394, 6.206, 2.091], [5.234, 1.437, 9.124], [0.793, 6.194, 2.362], [2.71, 1.673, 8.931], [1.47, 7.271, 6.378], [3.988, 3.509, 3.555], [0.433, 2.687, 9.464], [3.16, 7.59, 4.494], [4.131, 10.96, 7.289], [0.71, 0.199, 8.677], [10.863, 1.89, 5.238], [9.624, 3.502, 7.858], [7.077, 3.585, 2.877], [3.453, 7.458, 8.0], [6.429, 1.956, 6.727], [4.901, 5.571, 10.393], [6.744, 3.515, 8.862], [7.732, 0.933, 8.628], [1.982, 6.694, 10.929], [8.647, 10.284, 5.598], [1.936, 8.509, 1.667], [6.373, 6.446, 7.601], [0.546, 8.538, 4.281], [9.336, 7.259, 0.374], [6.091, 6.816, 1.385], [2.643, 3.503, 0.854], [6.229, 6.757, 4.529], [7.988, 3.784, 5.268], [7.46, 0.377, 0.357], [3.397, 1.376, 2.146], [3.759, 5.566, 6.264]], "Si": [[8.914, 8.861, 6.589], [6.269, 6.355, 10.878], [1.913, 8.386, 5.109], [0.08, 3.153, 4.158], [3.145, 2.128, 3.655], [1.294, 1.301, 9.753], [8.475, 0.767, 10.166], [9.01, 6.147, 10.214], [3.672, 10.777, 5.595], [8.291, 10.322, 3.913], [2.591, 6.262, 7.185], [2.058, 2.134, 1.397], [7.317, 3.579, 10.502], [8.326, 4.268, 3.702], [6.514, 1.996, 8.315], [5.884, 10.204, 3.512], [10.59, 9.977, 8.944], [7.758, 7.244, 4.233], [7.25, 7.518, 8.521], [2.012, 6.88, 1.528], [9.977, 3.473, 9.464], [3.905, 0.487, 8.861]]}}, "run_times": ["melt and quench on the learned potential PET-MAD-S 1.6 (with VASP's single points, to correct its pressure), 6 runs (97 to 100 atoms): 3,757 to 4,689 s each on 4 vCPUs (Intel Xeon).", "r²SCAN+rVV10 relaxation in VASP, 6 runs (97 to 100 atoms): 319 to 2,034 s each on 16 vCPUs (AMD EPYC, Intel Xeon).", "r²SCAN response to a field in VASP, 4 runs (100 atoms): 1,502 to 2,848 s each on 16 vCPUs (AMD EPYC).", "r²SCAN+rVV10 force constants in VASP, 4 runs (100 atoms): 782 to 982 s each on 16 vCPUs (AMD EPYC).", "r²SCAN+rVV10 elastic constants in VASP, 6 runs (97 to 100 atoms): 698 to 1,500 s each on 16 vCPUs (AMD EPYC, Intel Xeon).", "HSE06 levels in VASP, 4 runs (100 atoms): 209 to 458 s each on 16 vCPUs (AMD EPYC, Intel Xeon).", "r²SCAN optical spectrum in VASP, 4 runs (100 atoms): 494 to 631 s each on 16 vCPUs (AMD EPYC)."]}